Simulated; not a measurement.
{"material": "amorphous Nb₇₁Te₂₉ oxide", "family": "optical oxide films and glasses", "design": {"base": "Nb", "second": "Te", "second_percent": 29, "third": null, "third_percent": 0, "fourth": null, "fourth_percent": 0}, "nominal_atomic_percent": {"Nb": 21.16, "O": 70.19, "Te": 8.64}, "method": "One cell of this glass, which learned potentials quenched from the melt and DFT then relaxed. One cell's values scatter about the glass's. Springs kept the hot anions from pairing. So fast a quench leaves more disorder than a real glass has, and the composition may really crystallise or unmix. VASP then calculated the cells in r²SCAN+rVV10 at one k-point, without spin. A learned potential proposes how the ions follow a strain or a field, and directions in which it slides are pinned. That can leave one cell's modulus a fifth too high. The moduli are Voigt's averages, an upper bound. Neighbours are counted within 1.32 times the cation's usual distance to its three nearest anions, and their means are over the cations. The mean bond length averages each kind of bond's median. The formation energy is from the elements' crystals and molecules, with no correction. The electrons' responses are plain r²SCAN's. The spectrum is of independent electrons on a finer mesh, with the empty bands raised by HSE06's shift. Tauc's line is fitted where α is 30,000 to 200,000 per cm, and no gap is given where it ends well below the cells' lowest transitions. The index is at 633 nm, from ε∞ in a finite field, with that spectrum's dispersion.", "check_against_measurements": {"summary": "Against measurements on dense films and bulk glasses of oxides and oxynitrides, this method's mean error, and its root-mean-square error in a change, were: density 1% low and 5% (45 cases); Young's modulus 18% low and 21% (29 cases); index 1% high and 3% (34 cases); dielectric constant κ 3% low and 37% (76 cases); Tauc gap 13% low and 23% (31 cases, and 1 with no value). Over amorphous materials of all sorts, they were 1% high and 2% for 50 bond lengths, and 1% high and 13% for 53 coordination numbers. No formation energy or thermal conductivity was compared.", "properties": {"density": {"bar": "met", "least_change_taken_as_resolved": "12%"}, "Young's modulus": {"bar": "missed, with an error in a change of 21% (23% among films), against a bar of 11% and 64% for predicting no change", "least_change_taken_as_resolved": "26%"}, "refractive index": {"bar": "missed, with an error in a change of 4.1% among films, against a bar of 3.5% and 19% for predicting no change", "least_change_taken_as_resolved": "7%"}, "dielectric constant κ": {"bar": "missed, with an error in a change of 37% (45% among films), against a bar of 15% and 90% for predicting no change", "least_change_taken_as_resolved": "57%"}, "Tauc gap": {"bar": "missed, with an error in a change of 23%, against a bar of 9% and 39% for predicting no change", "least_change_taken_as_resolved": "26%"}, "mean bond length": {"bar": "missed, with an error in a change of 2.7% among films, against a bar of 2% and 22% for predicting no change", "least_change_taken_as_resolved": "4%"}, "mean coordination number": {"bar": "missed, with an error in a change of 13% (15% among films), against a bar of 10% and 69% for predicting no change", "least_change_taken_as_resolved": "17%"}}}, "atoms_in_the_cell": {"Nb": 22, "O": 73, "Te": 9}, "density_g_per_cm3": 4.355, "youngs_modulus_gpa": 50.078, "mean_coordination": 4.935, "mean_bond_length_angstrom": 1.948, "formation_energy_ev_per_atom": -2.368, "bulk_modulus_gpa": 35.366, "shear_modulus_gpa": 19.809, "failures": [], "structure_from_the_learned_potential": {"cubic_cell_side_angstrom": 11.77, "positions_angstrom": {"Nb": [[6.416, 3.162, 9.947], [6.758, 4.091, 2.018], [6.742, 9.378, 7.294], [4.35, 3.31, 6.976], [10.247, 9.676, 8.108], [8.287, 9.734, 1.797], [1.565, 4.674, 4.584], [6.881, 0.789, 3.844], [2.095, 10.318, 3.11], [3.986, 0.748, 10.938], [10.145, 4.959, 1.675], [6.845, 7.47, 4.313], [3.494, 1.978, 2.717], [9.955, 7.626, 11.154], [10.435, 6.744, 5.021], [1.049, 11.608, 7.949], [4.311, 11.443, 5.97], [8.971, 4.856, 10.033], [0.455, 6.923, 9.066], [6.78, 11.095, 10.654], [4.009, 3.818, 0.323], [10.17, 2.451, 4.377]], "O": [[4.373, 1.572, 0.844], [10.441, 5.901, 3.359], [5.727, 2.825, 8.179], [6.463, 7.849, 8.006], [6.771, 8.985, 5.334], [8.436, 6.589, 10.958], [10.239, 1.522, 0.736], [0.45, 1.69, 8.359], [7.105, 2.43, 2.608], [11.642, 10.657, 6.872], [11.725, 3.897, 1.439], [2.36, 0.013, 11.717], [10.647, 6.546, 0.843], [9.513, 9.074, 0.546], [8.415, 6.788, 4.929], [0.564, 2.139, 11.009], [8.506, 1.252, 4.555], [0.888, 10.261, 1.661], [4.981, 1.404, 3.618], [9.588, 3.378, 2.935], [6.191, 11.697, 5.381], [4.302, 1.59, 6.296], [10.025, 5.83, 6.75], [3.139, 4.863, 5.789], [3.711, 5.493, 11.195], [3.596, 10.64, 4.507], [6.514, 5.339, 3.478], [7.235, 11.221, 2.658], [4.953, 10.166, 7.182], [7.023, 4.909, 9.563], [0.081, 3.408, 4.512], [6.961, 9.921, 0.348], [0.45, 6.035, 5.391], [6.097, 3.845, 0.123], [9.746, 4.241, 11.536], [2.786, 1.091, 9.375], [2.538, 11.538, 6.889], [11.071, 0.786, 4.04], [3.538, 9.688, 1.671], [1.307, 10.462, 9.332], [5.168, 7.722, 3.036], [6.065, 1.136, 10.53], [8.213, 5.137, 1.536], [8.751, 9.615, 7.048], [2.519, 3.044, 7.492], [2.656, 2.987, 3.968], [8.153, 2.745, 10.118], [9.614, 8.876, 9.629], [2.476, 3.166, 1.113], [0.648, 5.168, 8.443], [5.484, 6.64, 5.488], [9.881, 3.865, 8.634], [11.561, 8.142, 7.846], [0.169, 7.86, 10.71], [2.46, 0.444, 2.74], [10.42, 6.222, 9.637], [7.049, 10.448, 8.978], [4.197, 2.874, 10.442], [9.814, 10.368, 2.838], [4.205, 4.994, 8.375], [10.626, 8.527, 4.896], [2.345, 8.341, 3.485], [5.453, 3.883, 5.486], [8.57, 11.72, 11.06], [9.635, 3.172, 6.037], [4.762, 10.85, 10.698], [2.028, 5.501, 3.125], [0.645, 10.371, 4.292], [10.385, 11.384, 8.881], [11.346, 11.214, 11.384], [2.446, 7.113, 9.245], [7.755, 8.259, 2.684], [4.708, 3.929, 2.159]], "Te": [[1.787, 2.765, 9.247], [4.673, 5.282, 4.446], [4.189, 6.427, 9.509], [10.177, 0.853, 10.571], [10.954, 4.212, 7.13], [3.552, 7.85, 2.11], [0.281, 2.054, 1.103], [1.229, 10.259, 11.477], [10.557, 10.711, 4.56]]}}, "structure_relaxed_by_dft": {"cubic_cell_side_angstrom": 11.847, "positions_angstrom": {"Nb": [[6.424, 3.211, 10.054], [6.758, 4.105, 2.071], [6.796, 9.487, 7.325], [4.389, 3.338, 7.009], [10.315, 9.732, 8.176], [8.365, 9.834, 1.801], [1.571, 4.637, 4.679], [6.961, 0.774, 3.899], [2.124, 10.403, 3.111], [4.035, 0.771, 11.03], [10.219, 4.952, 1.683], [6.905, 7.543, 4.312], [3.529, 1.975, 2.786], [10.009, 7.681, 11.252], [10.512, 6.747, 5.017], [1.059, 11.646, 7.956], [4.343, 11.542, 5.977], [8.966, 4.926, 10.11], [0.384, 6.94, 9.134], [6.849, 11.223, 10.703], [4.007, 3.815, 0.384], [10.282, 2.404, 4.394]], "O": [[4.385, 1.572, 0.873], [10.527, 5.852, 3.363], [5.731, 2.908, 8.272], [6.52, 7.957, 8.036], [6.867, 9.023, 5.38], [8.463, 6.654, 11.058], [10.318, 1.62, 0.606], [0.505, 1.664, 8.411], [7.14, 2.505, 2.781], [11.738, 10.667, 6.887], [11.828, 3.96, 1.312], [2.389, 0.007, 11.768], [10.655, 6.574, 0.859], [9.589, 9.154, 0.542], [8.493, 6.831, 4.857], [0.651, 2.195, 11.052], [8.608, 1.209, 4.574], [0.911, 10.371, 1.639], [5.017, 1.335, 3.645], [9.803, 3.261, 2.863], [6.262, 11.733, 5.405], [4.432, 1.604, 6.347], [10.043, 5.865, 6.742], [3.179, 4.91, 5.854], [3.723, 5.504, 11.313], [3.595, 10.743, 4.517], [6.472, 5.434, 3.443], [7.328, 11.329, 2.656], [4.99, 10.258, 7.172], [6.982, 4.982, 9.724], [0.121, 3.335, 4.564], [7.068, 10.063, 0.328], [0.416, 5.995, 5.438], [6.094, 3.837, 0.186], [9.771, 4.304, 11.585], [2.875, 1.131, 9.437], [2.574, 11.662, 6.911], [11.168, 0.719, 4.163], [3.554, 9.755, 1.695], [1.368, 10.559, 9.367], [5.209, 7.898, 3.106], [6.104, 1.186, 10.617], [8.286, 5.057, 1.613], [8.809, 9.733, 7.114], [2.555, 2.989, 7.472], [2.727, 2.969, 4.074], [8.167, 2.813, 10.197], [9.679, 8.946, 9.7], [2.48, 3.14, 1.174], [0.538, 5.186, 8.489], [5.558, 6.692, 5.52], [9.8, 3.957, 8.631], [11.592, 8.177, 7.911], [0.127, 7.867, 10.791], [2.448, 0.459, 2.765], [10.414, 6.289, 9.695], [7.058, 10.569, 9.021], [4.207, 2.898, 10.564], [9.893, 10.425, 2.873], [4.104, 4.958, 8.496], [10.738, 8.529, 4.881], [2.401, 8.411, 3.521], [5.476, 3.95, 5.501], [8.668, 0.012, 11.033], [9.687, 3.199, 6.01], [4.837, 10.954, 10.809], [2.012, 5.456, 3.212], [0.649, 10.391, 4.268], [10.558, 11.438, 8.94], [11.463, 11.386, 11.448], [2.385, 7.056, 9.367], [7.782, 8.365, 2.672], [4.704, 3.9, 2.229]], "Te": [[1.838, 2.759, 9.248], [4.68, 5.369, 4.511], [4.127, 6.406, 9.606], [10.28, 0.895, 10.578], [10.93, 4.248, 7.173], [3.613, 7.929, 2.166], [0.287, 2.113, 1.041], [1.227, 10.372, 11.556], [10.645, 10.712, 4.599]]}}, "run_times": ["melt and quench on the learned potential PET-MAD-S 1.6 (with VASP's single points, to correct its pressure), 6 runs (104 atoms): 7,315 to 8,002 s each on 4 vCPUs (AMD EPYC).", "r²SCAN+rVV10 relaxation in VASP, 6 runs (104 atoms): 481 to 1,300 s each on 16 vCPUs (AMD EPYC, Intel Xeon).", "r²SCAN response to a field in VASP, 4 runs (104 atoms): 2,288 to 5,739 s each on 16 vCPUs (AMD EPYC, Intel Xeon).", "r²SCAN+rVV10 force constants in VASP, 4 runs (104 atoms): 452 to 1,067 s each on 16 vCPUs (AMD EPYC, Intel Xeon).", "r²SCAN+rVV10 elastic constants in VASP, 6 runs (104 atoms): 799 to 2,028 s each on 16 vCPUs (AMD EPYC, Intel Xeon).", "HSE06 levels in VASP, 4 runs (104 atoms): 188 to 411 s each on 16 vCPUs (AMD EPYC, Intel Xeon).", "r²SCAN optical spectrum in VASP, 4 runs (104 atoms): 678 to 1,278 s each on 16 vCPUs (AMD EPYC).", "r²SCAN response to a field in VASP (again, by damped steps, as the Born charges had missed their sum rule) (104 atoms): 5,097 s on 16 vCPUs (AMD EPYC)."]}